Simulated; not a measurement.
{"material": "amorphous Dy₀.₆Al₀.₄O₁.₅ on 4H-SiC", "family": "amorphous insulators on GaN and silicon carbide", "design": {"channel": "4H-SiC", "host": "Dy", "guest": "Al", "share": 0.4, "nitrogen": 0}, "what": "one cell of amorphous Dy₀.₆Al₀.₄O₁.₅", "formula": "Al17Dy25O63", "method": "Quenched from the melt with the learned potential PET-MAD, which also gave the vibrations, and relaxed with its cell in r²SCAN (our DFT code). The gap with vibrations is from one snapshot, so its difference from the gap at rest is noisy. A gap is at Γ. It passes over one filled level for every 20 anions, and up to as many empty ones that are spread over fewer than ten atoms. The optical permittivity is from r²SCAN in VASP.", "check_against_measurements": {"summary": "Barriers for holes were compared with 18 photoemission values from three groups, mostly of simple oxides on GaN. A change of insulator within one group's values was 0.63 eV off, against 1.03 eV for predicting no change, but among the metal oxides alone it was hardly better than predicting no change. Barriers for electrons failed the same check (1.6 eV off, no better than no change), and oxynitrides, the interface's own dipole and the other properties are unchecked.", "properties": {"barrier for holes": {"bar": "missed, with an error in a change of 0.63 eV, where 0.5 was allowed and predicting no change gives 1.03", "least_change_taken_as_resolved": "0.65 eV"}}, "failed": {"barrier for electrons": "an error in a change of 1.63 eV, against a bar of 0.50 and 1.60 for predicting no change"}}, "known_limit": "Against 12 measured cases on GaN and SiC, ten of this method's conduction edges were within about 0.8 eV, as often high as low. MgO's was about 3 eV too low, and that of an oxide of Al and Ti 1.5 eV too high. So a change in the barrier for electrons between insulators was no better than predicting none. Where our DFT code holds a lanthanide's 4f shell in the core, it uses pslibrary's PAW files with an added f projector. That projector was set by agreement with VASP, so a repeat in VASP isn't wholly independent.", "caveats": ["The learned potential treated Dy as Y. DFT has Dy with its 4f shell in the core, so the edges leave out any 4f levels.", "By our own rule, a cell is partly crystallised if its cations' strongest Bragg peak is over half a perfect crystal's. Glassy ones have 0.15 to 0.4 of it, and some lie between.", "The hybrid's gaps of these glasses can miss those of real films by about 2 eV either way. Silica's is 9.9 eV against a measured 8.9 (Afanas'ev and Stesmans, 2000), and MgO's barriers on GaN are 2.3 eV for holes and 0.1 for electrons, against a measured 1.2 and 2.8 (Supardan and colleagues, 2019)."], "quench_ps": 13.8, "partly_crystallised": false, "density_g_cm3": 6.165, "optical_permittivity_zz": 3.215, "gap_ev": {"r2scan": 4.39, "hse06": 5.377, "dielectric_dependent_pbe0": 6.681, "dielectric_dependent_pbe0_with_vibrations": 6.367}, "cations": {"Al": {"anions_around": 4.0, "median_bond_angstrom": 1.76}, "Dy": {"anions_around": 6.48, "median_bond_angstrom": 2.307}}, "largest_force_left_ev_angstrom": 0.024, "structure_from_learned_potential": {"lattice_angstrom": [[11.463, 0.0, 0.0], [0.0, 11.463, 0.0], [0.0, 0.0, 11.463]], "sites_fractional": [["Al", 0.2146, 0.1151, 0.3065], ["O", 0.3128, 0.8861, 0.8387], ["O", 0.2917, 0.6592, 0.792], ["Al", 0.6583, 0.0943, 0.6509], ["Dy", 0.1036, 0.0507, 0.5655], ["O", 0.176, 0.9959, 0.3905], ["O", 0.3182, 0.3465, 0.0439], ["Dy", 0.2225, 0.3644, 0.2129], ["O", 0.9375, 0.042, 0.443], ["O", 0.2639, 0.1595, 0.6111], ["O", 0.6675, 0.2578, 0.3706], ["O", 0.16, 0.7602, 0.3081], ["O", 0.6531, 0.2442, 0.6137], ["O", 0.4472, 0.7944, 0.1702], ["Dy", 0.503, 0.0846, 0.3708], ["Al", 0.5497, 0.8554, 0.2677], ["Dy", 0.8289, 0.9083, 0.5194], ["O", 0.6821, 0.0403, 0.506], ["Al", 0.256, 0.2953, 0.9103], ["Dy", 0.0513, 0.3735, 0.4773], ["O", 0.9947, 0.8749, 0.6262], ["Al", 0.5773, 0.3108, 0.5024], ["Dy", 0.3511, 0.0545, 0.7429], ["Dy", 0.6209, 0.9126, 0.8766], ["O", 0.5461, 0.0366, 0.7352], ["O", 0.915, 0.8146, 0.3633], ["O", 0.9189, 0.2851, 0.3546], ["Dy", 0.6681, 0.6991, 0.6479], ["O", 0.1847, 0.5315, 0.133], ["O", 0.835, 0.4112, 0.5341], ["O", 0.5949, 0.2182, 0.136], ["O", 0.7439, 0.8575, 0.7141], ["Al", 0.4853, 0.5226, 0.3639], ["Al", 0.7739, 0.402, 0.0268], ["O", 0.2344, 0.4011, 0.5527], ["Dy", 0.113, 0.087, 0.975], ["O", 0.0751, 0.0456, 0.7744], ["O", 0.0369, 0.3446, 0.1548], ["O", 0.9027, 0.4851, 0.9988], ["Dy", 0.596, 0.6705, 0.0718], ["Al", 0.4026, 0.7608, 0.8009], ["O", 0.0217, 0.5347, 0.5938], ["Al", 0.0946, 0.7844, 0.0193], ["Dy", 0.1596, 0.8122, 0.7255], ["Dy", 0.3621, 0.7943, 0.51], ["Dy", 0.9436, 0.209, 0.7779], ["O", 0.4081, 0.6501, 0.3913], ["Al", 0.8153, 0.1345, 0.0164], ["O", 0.8103, 0.0888, 0.7001], ["O", 0.1984, 0.6949, 0.5737], ["Dy", 0.3031, 0.6566, 0.2222], ["Dy", 0.0517, 0.9181, 0.2754], ["Al", 0.789, 0.7288, 0.3329], ["Dy", 0.8303, 0.1944, 0.4999], ["O", 0.1976, 0.2482, 0.3863], ["O", 0.3843, 0.4401, 0.2798], ["O", 0.2868, 0.4091, 0.8178], ["O", 0.2784, 0.1449, 0.899], ["O", 0.4821, 0.0104, 0.9898], ["O", 0.4281, 0.5735, 0.0711], ["O", 0.5959, 0.5271, 0.2551], ["O", 0.0915, 0.289, 0.9148], ["O", 0.5886, 0.9997, 0.2222], ["O", 0.732, 0.7611, 0.9531], ["O", 0.773, 0.3767, 0.1816], ["O", 0.0925, 0.5087, 0.3487], ["O", 0.2643, 0.9258, 0.6178], ["O", 0.5743, 0.4612, 0.4772], ["Dy", 0.8828, 0.6618, 0.9111], ["O", 0.7326, 0.7329, 0.4785], ["O", 0.2374, 0.7303, 0.0318], ["Dy", 0.0576, 0.6697, 0.444], ["Dy", 0.5019, 0.4066, 0.1196], ["O", 0.4817, 0.7585, 0.6687], ["O", 0.6496, 0.4879, 0.0103], ["Dy", 0.3489, 0.8894, 0.0344], ["O", 0.0895, 0.5492, 0.869], ["O", 0.0902, 0.1221, 0.2055], ["O", 0.8048, 0.2715, 0.9522], ["O", 0.9319, 0.396, 0.7726], ["O", 0.9282, 0.0707, 0.9399], ["O", 0.8101, 0.6001, 0.7288], ["O", 0.9822, 0.7062, 0.0839], ["Al", 0.2956, 0.2693, 0.5127], ["Dy", 0.274, 0.5503, 0.96], ["O", 0.4945, 0.7707, 0.9222], ["O", 0.3545, 0.1145, 0.2535], ["Dy", 0.1984, 0.5234, 0.6879], ["O", 0.4805, 0.898, 0.3992], ["Al", 0.5779, 0.0716, 0.0877], ["O", 0.0001, 0.2215, 0.5963], ["Al", 0.8876, 0.4882, 0.6577], ["Al", 0.9731, 0.227, 0.2241], ["Dy", 0.9101, 0.9357, 0.7919], ["Al", 0.7197, 0.2398, 0.2239], ["O", 0.8616, 0.5965, 0.308], ["O", 0.4436, 0.245, 0.4758], ["O", 0.0253, 0.803, 0.8774], ["O", 0.8411, 0.1533, 0.1707], ["Al", 0.0114, 0.4241, 0.9015], ["O", 0.6745, 0.7692, 0.2404], ["O", 0.7018, 0.038, 0.0002], ["Dy", 0.997, 0.5356, 0.1768], ["Dy", 0.7495, 0.4569, 0.3615], ["O", 0.1339, 0.9251, 0.0759]]}, "structure_after_r2scan": {"lattice_angstrom": [[11.202, 0.319, -0.032], [0.319, 11.83, -0.059], [-0.032, -0.059, 11.248]], "sites_fractional": [["Al", 0.2178, 0.1102, 0.3031], ["O", 0.2982, 0.8863, 0.8525], ["O", 0.3017, 0.6593, 0.7901], ["Al", 0.6594, 0.1027, 0.6533], ["Dy", 0.1058, 0.0492, 0.5691], ["O", 0.19, 0.9893, 0.3876], ["O", 0.327, 0.3476, 0.0446], ["Dy", 0.2268, 0.367, 0.2161], ["O", 0.9423, 0.0359, 0.4317], ["O", 0.2732, 0.1452, 0.6056], ["O", 0.6701, 0.2606, 0.3682], ["O", 0.1664, 0.7669, 0.3208], ["O", 0.657, 0.2469, 0.6124], ["O", 0.436, 0.7886, 0.1932], ["Dy", 0.5101, 0.079, 0.3737], ["Al", 0.5489, 0.8529, 0.2745], ["Dy", 0.8301, 0.911, 0.5215], ["O", 0.6815, 0.0464, 0.5039], ["Al", 0.2625, 0.2961, 0.9088], ["Dy", 0.0472, 0.3716, 0.4755], ["O", 0.9982, 0.8889, 0.6289], ["Al", 0.576, 0.3111, 0.4985], ["Dy", 0.355, 0.0408, 0.7466], ["Dy", 0.6114, 0.8989, 0.8754], ["O", 0.5511, 0.0449, 0.7387], ["O", 0.917, 0.8102, 0.362], ["O", 0.9155, 0.2862, 0.3502], ["Dy", 0.6719, 0.7132, 0.6544], ["O", 0.1809, 0.5276, 0.1262], ["O", 0.8384, 0.4126, 0.5314], ["O", 0.5916, 0.207, 0.1349], ["O", 0.758, 0.8607, 0.7178], ["Al", 0.4835, 0.5295, 0.3695], ["Al", 0.7718, 0.4032, 0.0149], ["O", 0.2302, 0.3883, 0.5576], ["Dy", 0.1239, 0.0853, 0.9724], ["O", 0.0826, 0.0505, 0.776], ["O", 0.0384, 0.3446, 0.1562], ["O", 0.9004, 0.4846, 0.9929], ["Dy", 0.5943, 0.6651, 0.0784], ["Al", 0.3996, 0.7634, 0.8252], ["O", 0.0212, 0.534, 0.5884], ["Al", 0.0902, 0.7864, 0.0239], ["Dy", 0.1613, 0.8098, 0.7238], ["Dy", 0.3098, 0.8205, 0.4553], ["Dy", 0.9445, 0.2126, 0.7786], ["O", 0.3997, 0.6536, 0.3996], ["Al", 0.8077, 0.1386, 0.009], ["O", 0.8177, 0.0913, 0.6933], ["O", 0.189, 0.6958, 0.5695], ["Dy", 0.3018, 0.6459, 0.2192], ["Dy", 0.0436, 0.9258, 0.281], ["Al", 0.7911, 0.7272, 0.3363], ["Dy", 0.8321, 0.1912, 0.4955], ["O", 0.1992, 0.2415, 0.3834], ["O", 0.3849, 0.4504, 0.2803], ["O", 0.2877, 0.409, 0.8165], ["O", 0.2861, 0.1497, 0.8946], ["O", 0.4771, 0.9997, 0.994], ["O", 0.4256, 0.5712, 0.0728], ["O", 0.5947, 0.5364, 0.2575], ["O", 0.0955, 0.2921, 0.9134], ["O", 0.5923, 0.9877, 0.2213], ["O", 0.723, 0.7507, 0.9514], ["O", 0.7556, 0.3738, 0.1715], ["O", 0.1009, 0.5036, 0.344], ["O", 0.2622, 0.9189, 0.6173], ["O", 0.5735, 0.457, 0.477], ["Dy", 0.8871, 0.6646, 0.9054], ["O", 0.7361, 0.7462, 0.4824], ["O", 0.236, 0.7279, 0.0379], ["Dy", 0.0514, 0.6617, 0.4384], ["Dy", 0.5091, 0.4094, 0.1191], ["O", 0.5112, 0.793, 0.7268], ["O", 0.6434, 0.4903, 0.0012], ["Dy", 0.3449, 0.887, 0.0549], ["O", 0.0855, 0.5498, 0.8588], ["O", 0.0913, 0.1198, 0.2034], ["O", 0.7977, 0.2723, 0.9421], ["O", 0.9336, 0.3949, 0.7658], ["O", 0.9346, 0.0832, 0.9391], ["O", 0.8109, 0.6016, 0.7288], ["O", 0.9818, 0.7031, 0.0847], ["Al", 0.2958, 0.2589, 0.5152], ["Dy", 0.2744, 0.5488, 0.9554], ["O", 0.4805, 0.773, 0.9569], ["O", 0.3583, 0.0986, 0.2454], ["Dy", 0.2034, 0.5264, 0.6803], ["O", 0.479, 0.9026, 0.4068], ["Al", 0.5773, 0.0636, 0.0866], ["O", 0.0025, 0.2186, 0.5909], ["Al", 0.8871, 0.4901, 0.6548], ["Al", 0.975, 0.229, 0.2178], ["Dy", 0.9114, 0.9472, 0.7984], ["Al", 0.7168, 0.24, 0.2192], ["O", 0.8635, 0.5925, 0.3169], ["O", 0.4451, 0.244, 0.47], ["O", 0.0222, 0.8038, 0.8782], ["O", 0.8432, 0.158, 0.1644], ["Al", 0.0159, 0.4261, 0.8934], ["O", 0.6752, 0.7641, 0.2398], ["O", 0.7045, 0.0362, 0.9904], ["Dy", 0.9939, 0.5333, 0.1711], ["Dy", 0.7497, 0.4528, 0.3583], ["O", 0.1225, 0.9233, 0.0816]]}, "run_times": ["r²SCAN and HSE06 on the channel's crystal in our DFT code (8 atoms): 8 s on 16 vCPUs (Intel Xeon).", "melt, quench and vibrations of the glass with PET-MAD, 6 runs (105 atoms): 849 to 992 s each on 4 vCPUs (Intel Xeon).", "r²SCAN relaxation of the glass in our DFT code, 6 runs (105 atoms): 105 to 225 s each on 16 vCPUs (AMD EPYC).", "levels of the glass in our DFT code, once with HSE06 and twice with dielectric-dependent PBE0, 6 runs (105 atoms): 198 to 584 s each on 16 vCPUs (AMD EPYC, Intel Xeon).", "melt and quench of the insulator on the channel with PET-MAD, 10 runs (280 atoms): 1,098 to 1,620 s each on 16 vCPUs (AMD EPYC).", "r²SCAN relaxation of the stack in our DFT code, 10 runs (376 atoms): 215 to 518 s each on 16 vCPUs (Intel Xeon)."]}